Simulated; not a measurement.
{"defect": "a dangling bond on Si, backed by three C", "passivant": "H", "place": "0.9 Å into the 4H-SiC from interface 1, the Si face, (0001), of 4H-SiC under Al₂O₃", "stack": "Al₂O₃ on 4H-SiC(0001)", "series": ["one dangling bond's passivants (at H151, a dangling bond on Si, backed by three C) in a stack of Al₂O₃ on 4H-SiC(0001), by the passivant", "H on the dangling bonds in a stack of Al₂O₃ on 4H-SiC(0001)"], "model": "The clean cell has 285 atoms and is 11.1 × 11.1 Å in the plane. It repeats 12 Å of 4H-SiC and 12 Å of amorphous Al₂O₃, with no vacuum. The cell is a periodic stack of 12 Å of 4H-SiC(0001), at its own r²SCAN lattice in the plane, and 12 Å of amorphous Al₂O₃, of about 3.1 g/cm³. The channel's two faces have 13 Si–O, 7 C–Al, 6 C–O, 2 C–H and 2 Si–H bonds. The film has just enough oxygen to close every shell. The learned potentials NEP89 and PET-MAD melted the film and cooled it over about 90 ps, with restraints that kept the faces' chosen bonds, the layers and a small dipole, and kept it from crystallising. It was chosen from several such quenches for a clean gap and a weak field in the channel, in r²SCAN. r²SCAN made and undid 12 defects in it, to let it settle, and relaxed its atoms and its period. A real interface has many local structures, and this is only one model. The disorder of so small a cell leaves a built-in field of about 0.9 V/nm in the film, in HSE06, which shifts its levels with depth.", "method": "Plane-wave PAW DFT in our DFT code, with waves that fade out about a cutoff of 510 eV and end at 561, the one k-point (¼, ¼, ¼) and 0.01 eV of Gaussian smearing. The meta-GGA r²SCAN and the screened hybrid HSE06 each relaxed all the atoms, at a fixed lattice. The learned potential PET-MAD, which knows no charge, relaxed 10 starts of the bare defect and 13 with the passivant, and proposed their forms. Rough neutral single points, and then the relaxed states' orbitals, suggested which charges could be stable with the Fermi level between about -1.6 and 3.8 eV on HSE06's scale below. No charge past ±4 was tried, nor past ±2 in a cell that differs from the clean one only by an O atom or an added H. r²SCAN relaxed the likeliest forms, and any that were built by rule, with the charge +1, 0 or −1 when bare and 0 with the passivant. In each charge that the passivated one held, it also relaxed any new form among the lowest two that another learned potential found from those forms and 32 or more distortions. HSE06 relaxed the lowest of them, and further starts. Each charge's lowest state was then solved again with a free spin and a search for lower electronic states. A charge counts only if it stays at the defect, and its periodic images are removed by this study's own solution of Komsa and Pasquarello's model for layered dielectrics. The single points are only of the charges that HSE06 holds. So small a cell can't show a shallow level. A layer's band edges are calculated apart, in the same functional on a k-mesh, and lined up by the potential at its inner atoms. They are the bulk material's, and lack a thin layer's confinement, though a monolayer's are those of the lone sheet. A crystal's have r²SCAN's shift from spin–orbit coupling, which nothing else has, and a glass's lie in the tails of its bands. No energy has vibrations or temperature.", "known_errors": "Against 10 measured activation energies of H₂'s reaction with dangling bonds and of the H's loss, with zero-point terms, HSE06 was 0.35 eV off on average (16% of their size). That missed our marks, but beat predicting no change between like cases. The others' mean misses were: HISS 0.36 eV (17%), r²SCAN 0.39 eV (18%). At the Si and Ge of a channel, its barriers counted from H₂ in the gas were on average 0.33 eV too low (21%), and its energies to free an H atom 0.48 eV too high (18%). Some of the measured barriers count from H₂ dissolved in the oxide, which could move that first error by 0.1 eV (6%) either way. Those are all in Si, SiGe, SiC or SiO₂, and no other material's, passivant's or step's energy was checked. r²SCAN's anharmonic X–H stretches were on average 2.6% from 12 measured ones, some of them on free surfaces. That failed our check, as it did no better between like cases than predicting no change. Against 10 measured levels of dangling bonds at Si and SiC under SiO₂, HSE06 was 0.58 eV off on average (28% of the gap). That failed our check, as it did no better between like cases than predicting no change. On Si its +1/0 levels were on average 0.31 eV too low (28%), and its 0/−1 levels 0.13 eV too high (12%). On SiC those of a C adatom over a second-layer C, which may not be the measured centre, were 2.01 eV too high (62%). On the hollow site, which was tried afterwards, its +1/0 level was 0.43 eV too low (13%), and its 0/−1 level 0.92 eV too high (28%). Against 46 measured levels of main-group defects in bulk crystals, placed in the middle of such stacks' channels, HSE06 gave a value for 43, and was 0.13 eV off on average (7% of the gap). That missed our marks, but beat predicting no change between like cases. Against 24 measured levels of transition metals placed likewise, HSE06 was 0.18 eV off on average (13% of the gap). That passed our check. Against 9 measured levels in insulators, which are less surely assigned, HSE06 gave a value for 7, and was 0.54 eV off on average (8% of the insulator's calculated gap), mostly too low. That missed our marks, but beat predicting no change between like cases. Against 36 measured valence offsets at insulators, HSE06 was 0.73 eV off on average (36% of their size), mostly too low. That missed our marks, but beat predicting no change between like cases. HSE06's isotropic hyperfine couplings were a median of 22% from 9 measured ones. That missed our marks, but beat predicting no change between like cases. This stack's HSE06 barrier for holes from 4H-SiC into amorphous Al₂O₃, at its (0001) face, is 0.25 eV (14%) under one laboratory's measurement. This stack's HSE06 barrier for electrons from 4H-SiC into amorphous Al₂O₃, at its (0001) face, is 0.89 eV (57%) under one laboratory's measurement. A 4×4 k-mesh moved r²SCAN's formation energies of seven defects by up to 0.03 eV (about 1%) in a stack on Si that is 12 Å wide, and a Si vacancy's by 0.18 eV (about 5%) in one of 11 Å. The search for forms had one round unless the method says two, and it can miss a lower one, above all in a glass. After one round, a harder search put some charge over 0.1 eV lower in r²SCAN in 18 of 70 random defects, by 0.55 eV on average (19% of those formation energies) and up to 1.3. After two, a third round did so in 8 of 50 others, by 0.47 eV on average (23% of those formation energies) and up to 1.0. A state with fewer than two unpaired electrons had our DFT code's light search for lower electronic states, and its standard one lowered none of 180 such states. In 139 defects, VASP's r²SCAN levels on the same structures differed by 0.02 eV on average (0.8% of the first layer's HSE06 gap). In 73 cases drawn at random, a wider search from another seed found a passivated form over 0.1 eV lower in r²SCAN for 21, by up to 3.44 eV (74% of its binding energy). In 69 cases, VASP's r²SCAN binding energy on the same structures differed by 0.03 eV on average (0.5%).", "notes": ["The passivated site is the clean stack's own, which was built round this H.", "In each charge the search preferred forms in which the passivant stays as a cap on that atom. One with other bonds can be lower.", "The lone interstitial: In HSE06's charge +1 it brings the new bonds C69–H286 and Si84–H286. In HSE06's charge −1 it brings the new bonds Si50–H286, Si51–H286 and Si54–H286.", "With the passivant: No other charge was run, as no form had an orbital at the defect that could take one in that range. This cell can't show a shallow level."], "conventions": "Edges, levels and orbitals count from each functional's own valence edge of 4H-SiC, where that layer comes nearest to the bare defect, though a lone interstitial inside that layer counts from the edge at its own place. A built-in field makes that edge vary with depth, which moves any energy that changes the charge. A binding energy is what it takes to remove the passivant, and a reaction energy is negative where passivation gives energy off. An energy at an edge or at mid-gap has the Fermi level there in 4H-SiC, and each defect in its lowest held charge. Atoms keep their numbers in the clean stack, added ones follow those, and z runs across the layers. Each near atom is at its periodic image nearest the defect, so a bond may cross the cell's edge. An IAO charge is an atom's charge in our DFT code's intrinsic atomic orbitals.", "band_edges_eV": {"HSE06": {"4H-SiC": {"valence": 0.0, "conduction": 3.13}, "amorphous Al₂O₃": {"valence": -1.6, "conduction": 3.84}}, "HISS": {"4H-SiC": {"valence": 0.0, "conduction": 3.67}, "amorphous Al₂O₃": {"valence": -1.91, "conduction": 4.59}}, "TASK": {"4H-SiC": {"valence": 0.0, "conduction": 2.96}, "amorphous Al₂O₃": {"valence": -1.37, "conduction": 4.75}}, "r²SCAN": {"4H-SiC": {"valence": 0.0, "conduction": 2.6}, "amorphous Al₂O₃": {"valence": -1.2, "conduction": 3.17}}, "G₀W₀ from HSE06, in the bulk crystal, on HSE06's scale, with no like correction to the defect's levels": {"known_error": "G₀W₀'s edges aren't shown to be better than the hybrids'. It has no vertex terms or vibrations, its gap of Si is 1.41 eV, or 26% over the 1.12 measured at room temperature, and a start from r²SCAN made seven crystals' gaps 6 to 15% narrower.", "4H-SiC": {"valence": -0.68, "conduction": 3.01}}}, "binding_energy_eV": {"against a free H atom": {"with both in charge 0": {"HSE06": 3.74, "HISS": 3.83, "r²SCAN": 3.77}, "at the valence edge": {"HSE06": 2.08, "HISS": 1.86, "r²SCAN": 2.63}, "at mid-gap": {"HSE06": 3.65, "HISS": 3.7, "r²SCAN": 3.77}, "at the conduction edge": {"HSE06": 3.12, "HISS": 3.16, "r²SCAN": 3.29}}, "against interstitial H, as found at one place 4.8 Å into the 4H-SiC": {"at the valence edge, where HSE06 gives that the charge +1": {"HSE06": 0.4, "r²SCAN": 1.31}, "at mid-gap, where HSE06 gives that the charge +1": {"HSE06": 3.54, "r²SCAN": 3.75}, "at the conduction edge, where HSE06 gives that the charge −1": {"HSE06": 1.86, "r²SCAN": 2.08}}}, "reaction_energy_at_mid-gap_eV": {"exchanging atoms with H₂ molecules": {"HSE06": -1.39, "HISS": -1.44, "r²SCAN": -1.43}}, "effect on the gap of 4H-SiC": {"bare, it has a deep level in the gap; with the passivant, it is neutral across the gap": ["HSE06", "HISS", "r²SCAN"]}, "lowest_held_charges_as_the_Fermi_level_rises_through_that_gap": {"bare": {"HSE06": ["+1", "0", "−1"], "HISS": ["+1", "0", "−1"], "TASK": ["+1", "0", "−1"], "r²SCAN": ["+1", "0", "−1"]}, "passivated": {"HSE06": ["0"], "HISS": ["0"], "r²SCAN": ["0"]}}, "charge_transition_levels_eV": {"bare": {"+1/0": {"HSE06": 1.66, "HISS": 1.97, "TASK": 1.33, "r²SCAN": 1.14}, "0/−1": {"HSE06": 2.52, "HISS": 3.01, "TASK": 2.25, "r²SCAN": 2.12}}, "passivated": "No deep level was found."}, "agreement_of_the_functionals": {"spread_of_the_binding_energy_at_mid-gap": "0.12 eV, or 3% of HSE06's binding energy", "all_give_the_reaction_with_the_elements_one_sign": true, "all_give_one_effect_on_the_gap": true}, "bare_at_mid-gap_in_HSE06": [{"charge": "+1", "net_spin_moment_mu_B": 0, "atoms": [{"atom": "Si136", "bonds_angstrom": {"C133": 1.804, "C121": 1.808, "C122": 1.813}, "bond_angles_degrees": [118.8, 119.0, 119.8], "iao_charge": 1.21, "iao_charge_in_the_clean_stack": 0.94}], "largest_move_of_a_host_atom_angstrom": {"within 5 Å": 0.39, "beyond": 0.1}, "localised_orbitals": [{"eV": 2.63, "spin": "both", "filling": 0.0, "share_on_the_near_atoms": 0.69, "largest_shares": {"Si136": 0.38}}], "included_correction_for_periodic_images_eV": 0.11}], "passivated_in_HSE06": [{"charge": "0", "net_spin_moment_mu_B": 0, "atoms": [{"atom": "Si136", "bonds_angstrom": {"H151": 1.475, "C121": 1.876, "C133": 1.879, "C122": 1.881}, "bond_angles_degrees": [106.3, 106.5, 110.0, 110.6, 111.4, 111.7], "iao_charge": 0.94, "iao_charge_in_the_clean_stack": 0.94}, {"atom": "H151", "bonds_angstrom": {"Si136": 1.475}, "iao_charge": -0.12, "iao_charge_in_the_clean_stack": -0.12}], "distances_across_the_defect_angstrom": {"Si136–H151": 1.48}, "largest_move_of_a_host_atom_angstrom": {"within 5 Å": 0.0, "beyond": 0.0}, "included_correction_for_periodic_images_eV": 0.0, "near_atoms_angstrom": {"Si136": [-0.01, 0.02, -0.74], "H151": [0.01, -0.02, 0.74], "C121": [-0.43, -1.71, -1.32], "C122": [1.71, 0.54, -1.28], "C133": [-1.31, 1.25, -1.32], "O213": [-1.25, 0.87, 2.5], "Al264": [-2.02, -0.7, 2.11], "O165": [-2.08, -2.09, 0.9], "Si140": [0.85, -2.95, -0.68], "Si150": [-2.16, -2.17, -0.73], "Si137": [3.0, -0.67, -0.68], "Si148": [-0.9, 2.99, -0.7], "O191": [-0.69, -1.72, 2.78], "Al200": [0.22, 1.05, 3.43], "O226": [1.53, -0.09, 3.26], "Si106": [-0.43, -1.7, -3.2], "Si107": [1.71, 0.54, -3.19], "Si118": [-1.3, 1.26, -3.2], "C91": [-0.01, 0.04, -3.81]}}], "hydrogen's_vibrations_in_r²SCAN": {"charge": "0", "stretches_with_only_that_bond's_atoms_moving_per_cm": [{"bond": "Si136–H151", "length_angstrom": 1.476, "with_H": {"harmonic": 2278, "anharmonic_fundamental": 2223}, "with_D": {"harmonic": 1639, "anharmonic_fundamental": 1610}}], "harmonic_modes_of_its_H_with_all_other_atoms_held_per_cm": [779, 813, 2248], "their_zero_point_energy_eV": {"H": 0.238, "D": 0.168}}, "run_times": ["r²SCAN relaxation in our DFT code, 23 runs (284 to 286 atoms): 49 to 520 s each on 16 vCPUs (AMD EPYC, AMD EPYC 9755, Intel Xeon, Intel Xeon 6975P-C).", "search of the defect's forms with the learned potential PET-MAD, 4 runs (284 to 286 atoms): 246 to 596 s each on 16 vCPUs (AMD EPYC, Intel Xeon).", "r²SCAN single point with a search for lower states in our DFT code, 5 runs (284 to 285 atoms): 80 to 188 s each on 16 vCPUs (AMD EPYC, AMD EPYC 9755, Intel Xeon).", "r²SCAN rough single points on the proposed forms in our DFT code, 10 runs (284 to 286 atoms): 41 to 120 s each on 16 vCPUs (AMD EPYC, Intel Xeon, Intel Xeon 6975P-C).", "HSE06 relaxation in our DFT code, 10 runs (284 to 286 atoms): 221 to 626 s each on 16 vCPUs (AMD EPYC, AMD EPYC 9755, Intel Xeon, Intel Xeon 6975P-C).", "HSE06 single point with a search for lower states in our DFT code, 4 runs (284 to 285 atoms): 27 to 33 s each on one H200.", "HISS single point with a search for lower states in our DFT code, 4 runs (284 to 285 atoms): 42 to 75 s each on one H200.", "TASK single point with a search for lower states in our DFT code, 4 runs (284 to 285 atoms): 85 to 163 s each on 16 vCPUs (AMD EPYC, Intel Xeon).", "relaxations with a learned potential, and not DFT, 7 runs (285 to 286 atoms): 8 to 16 s each on one shared H100.", "HSE06 single point with a search for lower states in our DFT code (285 atoms): 1,132 s on 32 vCPUs (AMD EPYC 9755).", "HISS single point with a search for lower states in our DFT code (285 atoms): 616 s on 32 vCPUs (Intel Xeon).", "r²SCAN displacements of hydrogen in our DFT code (285 atoms): 246 s on 16 vCPUs (AMD EPYC 9R45).", "r²SCAN relaxation in our DFT code, 2 runs (286 atoms): 12 to 14 s each on one H100.", "r²SCAN single point with a search for lower states in our DFT code, 3 runs (286 atoms): 10 to 15 s each on one H100.", "HSE06 single point with a search for lower states in our DFT code, 3 runs (286 atoms): 30 to 42 s each on one H100."]}